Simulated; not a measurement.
{"formula": "Sr2GaBiP", "space_group": "P2_1/m", "property": "band gap", "method": {"name": "HSE06, without phonons or spin–orbit coupling, but for the values that name the coupling", "program": "dft", "known_error": "In our tests HSE06 closed several narrow gaps, of up to 0.3 eV, and an optical one of 0.75 eV. A zero can also be false where the real crystal has a lower symmetry."}, "values": {"band_gap_eV": 0.0, "band_gap_with_spin_orbit_eV": 0.0}, "structure": {"cell": {"a": 7.42, "b": 4.454, "c": 9.801, "beta": 107.38}, "sites": [["Sr", "2e", 0.2217, 0.25, 0.3912], ["Sr", "2e", 0.2311, 0.25, 0.9805], ["Ga", "2e", 0.5094, 0.25, 0.7805], ["Bi", "2e", 0.7141, 0.25, 0.3163], ["P", "2e", 0.8285, 0.25, 0.8188]], "relaxed_in": "r²SCAN+rVV10", "starting_structure": "a calculated one from the Alexandria database"}, "ground_state": {"method": "r²SCAN+rVV10", "program": "dft", "energy_above_hull_meV_per_atom": 78, "band_gap_eV": 0.0, "band_gap_with_spin_orbit_eV": 0.0, "magnetic_order": "none"}, "notes_on_the_results": {"notes": ["When HSE06 is made self-consistent with spin–orbit coupling, there is still no gap."]}, "run_times": {"this_property": ["HSE06 single point with band energies (10 atoms, 50 k-points, bands at 9 k-points): 25 s on 16 vCPUs (AMD EPYC).", "r²SCAN+SOC single point with band energies (10 atoms, 96 k-points, with a search for the band edges over many further k-points): 22 s on 16 vCPUs (AMD EPYC).", "HSE06+SOC single point with band energies (10 atoms, 50 k-points, bands at 5 k-points): 2.3 min on 32 vCPUs (AMD EPYC).", "r²SCAN single point (10 atoms, 36 k-points): 11 s on 4 vCPUs (AMD EPYC).", "r²SCAN single point (10 atoms, 280 k-points): 12 s on 16 vCPUs (AMD EPYC).", "r²SCAN single point with band energies (10 atoms, 144 k-points, bands at 234 k-points): 15 s on 16 vCPUs (AMD EPYC).", "Together these used 93 vCPU-minutes."]}}